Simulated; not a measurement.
{"formula": "Y(CN2)F", "space_group": "P2_1/m", "property": "point defect", "of": {"defect": "F vacancy"}, "method": {"name": "r²SCAN supercell at one k-point, searched from several starting structures in PBEsol, corrected for its size, and set against HSE06's band edges", "program": "VASP 6.6.1, with our DFT code for the band edges and the permittivity, and pydefect 0.10.1 for the correction", "known_error": "Seven anion vacancies' levels were 0.6 eV from measured ones on average; formation energies were 0.5 eV off for Schottky and Frenkel pairs, nearly all in halides, and a like calculation of neutral oxygen vacancies was 0.8 eV off."}, "notes": ["Charges from +1 to −1 were calculated, in a supercell of 80 atoms whose images lie 10.5 Å apart. There, at one mean-value k-point, away from Γ, VASP relaxed six defect structures with PBEsol, and then, with r²SCAN, the best at each charge that the defect held. A relaxation stops, often at its first step in the second functional, once it is predicted to gain under 4 meV more in the first or 8 meV in the second, and that gain is counted. One that runs out of steps may have up to 50 meV left. The size correction (after Kumagai and Oba) uses a static permittivity of 8.2 to 13.9 by axis.", "The remaining notes are on the crystal's structure and ground state.", "The gap in r²SCAN is typically 20 to 30% too narrow, by our tests."], "caution": "Some of these results are doubtful; see the notes after them.", "values": {"host_band_gap_eV": 4.56, "stable_charges": [1, 0, -1], "transition_levels": [{"charges": "+1/0", "above_valence_band_eV": 3.75, "below_conduction_band_eV": 0.81}, {"charges": "0/-1", "above_valence_band_eV": 4.01, "below_conduction_band_eV": 0.54}], "formation_energy_with_fermi_level_at_valence_band_top_eV": {"+1": -2.1, "0": 1.65, "-1": 5.66}, "formation_energy_with_fermi_level_in_mid_gap_eV": 0.17, "growth_for_these_energies": {"chemical_potentials_from_elements_at_0_K_eV": {"F": -4.88}, "in_equilibrium_with": ["the phases into which the crystal would decompose, in its place", "elemental C", "solid YF₃ from the Materials Project", "solid Y₂(CN₂)₃ (structure by analogy)", "solid YN from the Materials Project"]}, "unpaired_electrons": {"+1": 0, "0": 1, "-1": 0}, "capture_of_a_carrier": {"charge_before": 0, "captures": "hole", "zero_phonon_line_eV": 3.75, "relaxation_energy_eV": 1.19, "mean_phonon_energy_meV": 47, "huang_rhys_factor": 25.2, "classical_barrier_to_nonradiative_capture_eV": 1.38, "emission_peak_if_radiative_eV": 2.56, "emission_width_at_300_K_eV": 0.66}}, "structure": {"cell": {"a": 5.421, "b": 3.504, "c": 6.452, "beta": 97.38}, "sites": [["Y", "2e", 0.1443, 0.25, 0.2687], ["C", "2e", 0.3517, 0.25, 0.8318], ["N", "2e", 0.1381, 0.25, 0.8803], ["N", "2e", 0.5595, 0.25, 0.7831], ["F", "2e", 0.8346, 0.25, 0.4867]], "relaxed_in": "r²SCAN", "starting_structure": "a calculated one from the Alexandria database"}, "ground_state": {"method": "r²SCAN", "program": "our DFT code", "energy_above_hull_meV_per_atom": 12, "magnetic_order": "none"}, "notes_on_the_results": {"notes": ["Aligned by the mean electrostatic potential, HSE06's valence-band top lies 0.49 eV below r²SCAN's, and its conduction-band bottom 0.32 eV above r²SCAN's, whose gap is 3.75 eV with the supercell's settings. Unless it is said below, a deep level stays put while those edges move, so its depth changes by that edge's shift.", "At a charge of +1, its 3 nearest Y (at first 2.32 to 2.35 Å away) move about 0.15 Å outwards, its 2 nearest F (at first 2.50 Å away) move about 0.5 Å inwards, its nearest N (at first 2.57 Å away) moves about 0.25 Å inwards, and its 2 nearest C (at first 2.79 Å away) move by under 0.05 Å on average. At a charge of 0, with one unpaired electron and 77% of the atoms' spin on three Y, its 3 nearest Y (at first 2.32 to 2.35 Å away) move by under 0.05 Å on average, its 2 nearest F (at first 2.50 Å away) move about 0.1 Å inwards, its nearest N (at first 2.57 Å away) moves about 0.1 Å inwards, and its 2 nearest C (at first 2.79 Å away) move about 0.05 Å inwards. At a charge of −1, its 3 nearest Y (at first 2.32 to 2.35 Å away) move by up to 0.1 Å outwards and 0.1 Å inwards, its 2 nearest F (at first 2.50 Å away) move by up to 0.3 Å inwards, its nearest N (at first 2.57 Å away) moves about 0.2 Å inwards, and its 2 nearest C (at first 2.79 Å away) move by up to 0.7 Å inwards.", "By these energies the crystal can't form from F₂ and N₂ at 1000 K and 1 bar (−1.09 eV for F and −1.03 eV for N), so, of the growths that its competing phases allow, the one that needs the least of those gases is taken, whether or not it is the best. These energies put the crystal 12 meV per atom above its competing phases of other formulas, which is within the functional's error, so it is taken as level with them, which narrows the chemical potentials' range or fixes them.", "At a charge of 0 the defect can capture a hole from the valence-band top, which frees 3.75 eV. The atoms then move, by 3.8 amu^½ Å in mass-weighted distance, and give 1.19 eV to phonons, so the emission peaks at 2.56 eV. Of that relaxation, 0.36 eV is the correction for the cell's size, mostly for the ions' polarisation beyond it. The motion and its forces are only those within the cell. By the forces that set off that motion, the phonons' mean energy is 47 meV, and so the Huang–Rhys factor is 25. That makes the band 0.56 eV wide at half its height in the cold, and 0.66 eV at 300 K. The two states' parabolas cross 1.4 eV up, which is the classical barrier to capture without light. Any error in HSE06's gap passes into these energies. Stiff modes rule the phonons' mean energy, so the Huang–Rhys factor is a lower bound. The hole is taken from its band's edge, though by this method it first traps itself in this crystal, by 0.30 eV, which would lower the zero-phonon line by as much. In our tests in GaN, this method's emission peaks were 0.15 to 0.9 eV too low.", "With the Fermi level less than 2.10 eV above the valence-band top its energy is below zero, so it would form until it had pushed the Fermi level back.", "HSE06 often makes so wide a gap too narrow, by a few tenths of an eV or, in the widest, by over 2 eV, so levels may lie further from one edge or both than is given, and one just inside the true gap may be missed. The edges' error also passes into the formation energies of charged states, and of those with a shallow or localised carrier."]}, "run_times": {"this_property": ["Our DFT code, r²SCAN single point (10 atoms, 80 k-points): 6 s on 4 vCPUs (Intel Xeon).", "Our DFT code, HSE06 single point with band energies (10 atoms, 48 k-points, bands at 1 k-point): 19 s on 16 vCPUs (AMD EPYC).", "Our DFT code, r²SCAN single point with band energies (10 atoms, 160 k-points, bands at 4 k-points): 9 s on 4 vCPUs (Intel Xeon).", "Our DFT code, r²SCAN DFPT Γ-point phonons, permittivity and Born charges with their ground state (10 atoms, 80 k-points, further k-points of its own for the field's response): 14 s on 16 vCPUs (AMD EPYC).", "pydefect, finite-size charge corrections, 7 runs: 2 to 3 s each on 4 vCPUs, summing to 15 s.", "Its runs, timed or not, include those on the perfect crystal, and any on an element, but not those behind its hull of competing phases."]}}